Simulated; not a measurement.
{"formula": "TlSr2NbO6", "space_group": "P2_1/c", "property": "effective masses", "method": {"name": "r²SCAN without spin–orbit coupling or phonons, as the bare bands' conductivity masses, averaged over each edge's carriers at 300 K", "program": "The DFT code and BoltzTraP2 26.3.1", "known_error": "In our tests against HSE06 with spin–orbit coupling, r²SCAN's mean masses were 8% off for the electrons of 12 semiconductors and 13% off for the holes of nine, which were mostly too light."}, "notes": ["A carrier's mass is the harmonic mean over directions.", "The distance to the next band is the least at one k-point, among the states within 0.1 eV of the edge.", "Coordinates of k are in the reciprocal axes of the conventional cell.", "The remaining notes are on the crystal's structure and ground state.", "The gap in r²SCAN is typically 20 to 30% too narrow, by our tests."], "values": {"electron_mass_mₑ": 0.46, "electron_masses_by_direction_mₑ": {"at 11° from the normal to the ab plane": 0.4, "along b": 0.47, "at 11° from a": 0.53}, "electron_density_of_states_mass_mₑ": 0.49, "effective_density_of_conduction_states_at_300_K_per_cm3": 8.5e+18, "conduction_bottom_at": "Γ", "distance_to_the_next_conduction_band_eV": 0.0, "hole_mass_mₑ": 2.1, "hole_masses_by_direction_mₑ": {"at 2° from a": 1.7, "along b": 1.8, "at 2° from the normal to the ab plane": 3.5}, "hole_density_of_states_mass_mₑ": 4.5, "effective_density_of_valence_states_at_300_K_per_cm3": 2.4e+20, "valence_top_at": "zone-boundary point k = (0.5, 0, 0)", "distance_to_the_next_valence_band_eV": 0.0}, "structure": {"cell": {"a": 5.784, "b": 5.892, "c": 10.04, "beta": 125.1}, "sites": [["Tl", "2a", 0, 0, 0], ["Sr", "4e", 0.2585, 0.0424, 0.749], ["Nb", "2d", 0.5, 0, 0.5], ["O", "4e", 0.1815, 0.0275, 0.2661], ["O", "4e", 0.265, 0.6928, 0.0414], ["O", "4e", 0.3581, 0.2251, 0.0479]], "relaxed_in": "r²SCAN", "starting_structure": "a calculated one from the Alexandria database"}, "ground_state": {"method": "r²SCAN", "program": "dft", "energy_above_hull_meV_per_atom": 0, "magnetic_order": "none"}, "run_times": {"this_property": ["r²SCAN single point with band energies, 6 runs (20 atoms, 36 k-points): from 10 s (bands at 63 k-points) to 25 s (bands at 320 k-points) on 16 vCPUs (Intel Xeon), summing to 99 s.", "BoltzTraP2, band interpolation and Boltzmann transport (20 atoms, 9 bands, 719 irreducible k-points): 29 s on 4 vCPUs (Intel Xeon).", "Together these used 28 vCPU-minutes."]}}